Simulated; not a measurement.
{"formula": "Ga2ThBr6", "space_group": "Pnnm", "property": "electric field gradients and quadrupole couplings", "method": {"name": "r²SCAN+rVV10", "program": "dft", "known_error": "In our tests on 74 crystals, 83 quadrupole couplings of various elements lay typically 10% from the measured ones, and within 25% four times in five, though small ones can be far off."}, "notes": ["The gradients are for atoms at rest. Vzz is the tensor's principal value of largest size. A coupling is the size of eQVzz/h, for the isotope's tabulated quadrupole moment Q (Stone, IAEA, INDC(NDS)-0833, 2021). A site's number counts its element's sites in the structure's order.", "Spin–orbit coupling is left out, which can move the gradients at and beside Th. In our tests it moved some heavy elements' by next to nothing, and Bi's in Bi₂Se₃ by over half.", "We haven't compared a gradient at Th with measurement, so the known error doesn't cover it.", "The remaining notes are on the crystal's structure and ground state.", "The gap of a halide in r²SCAN+rVV10 is typically 25 to 35% too narrow, by our tests."], "caution": "The crystal's structure or ground state is in some doubt; see the notes after the results.", "structure": {"cell": {"a": 6.47, "b": 7.823, "c": 12.617}, "sites": [["Ga", "4e", 0, 0, 0.1669], ["Th", "2c", 0, 0.5, 0], ["Br", "4g", 0.2545, 0.2033, 0], ["Br", "8h", 0.2415, 0.6657, 0.1583]], "relaxed_in": "r²SCAN+rVV10", "starting_structure": "a calculated one from the Alexandria database"}, "values": {"sites": {"Ga": {"Vzz_1e21_V_per_m2": -0.76, "asymmetry": 0.45, "isotope": "69Ga", "quadrupole_coupling_size_MHz": 3.16, "highest_NQR_line_MHz": 1.63}, "Th": {"Vzz_1e21_V_per_m2": -8.91, "asymmetry": 0.74, "isotope": "229Th", "quadrupole_coupling_size_MHz": 670, "highest_NQR_line_MHz": 185}, "Br1": {"Vzz_1e21_V_per_m2": 3.58, "asymmetry": 0.13, "Vzz_axis": "along b", "isotope": "79Br", "quadrupole_coupling_size_MHz": 26.7, "highest_NQR_line_MHz": 13.4}, "Br2": {"Vzz_1e21_V_per_m2": -10.1, "asymmetry": 0.38, "Vzz_axis": "at 84° to its shortest bond (to Th)", "isotope": "79Br", "quadrupole_coupling_size_MHz": 75.7, "highest_NQR_line_MHz": 38.8}}}, "ground_state": {"method": "r²SCAN+rVV10", "program": "dft", "energy_above_hull_meV_per_atom": 98, "magnetic_order": "none"}, "notes_on_the_results": {"notes": ["By Löwdin's projections, Br1's p orbital along the axis of Vzz holds 1.72 electrons, and the two across it 1.78 each on average; Br2's p orbital along the axis of Vzz holds 1.85 electrons, and the two across it 1.72 each on average. These counts move charge from anions to cations, so they compare only between sites with like neighbours, and to about 0.03 electron. In our tests an imbalance of under 0.2 electron followed the gradient poorly.", "The remaining notes are on the crystal's structure and ground state.", "Another structure of this formula, one built by analogy with a form of In₂ThBr₆, in space group C2/c, lies 28 meV per atom below the crystal."]}, "run_times": {"this_property": ["r²SCAN+rVV10 single point with electric field gradients (18 atoms, 72 k-points): 16 s on 16 vCPUs (Intel Xeon).", "r²SCAN+rVV10 single point (18 atoms, 72 k-points): 34 s on 16 vCPUs (Intel Xeon).", "Together these used 13 vCPU-minutes."]}}